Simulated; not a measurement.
{"formula": "CsC4O2N2H3S", "space_group": "C2/m", "property": "effective masses", "method": {"name": "r²SCAN without spin–orbit coupling or phonons, as the bare bands' conductivity masses, averaged over each edge's carriers at 300 K", "program": "The DFT code and BoltzTraP2 26.3.1"}, "notes": ["A carrier's mass is the harmonic mean over directions.", "The distance to the next band is the least at one k-point, among the states within 0.1 eV of the edge.", "Coordinates of k are in the reciprocal axes of the conventional cell.", "The remaining notes are on the crystal's structure and ground state.", "The gap in r²SCAN is typically 20 to 30% too narrow, by our tests."], "caution": "Some of these results are doubtful; see the notes after them.", "values": {"electron_mass_mₑ": 5.4, "electron_masses_by_direction_mₑ": {"at 12° from c": 2.6, "at 12° from the normal to the bc plane": 9.4, "along b": 15}, "electron_density_of_states_mass_mₑ": 7.5, "effective_density_of_conduction_states_at_300_K_per_cm3": 5.2e+20, "conduction_bottom_at": "near k = (0, 0.33, 0)", "distance_to_the_next_conduction_band_eV": 0.09, "hole_mass_mₑ": 3.0, "hole_masses_by_direction_mₑ": {"along a": 1.9, "normal to the ab plane": 2.5, "along b": 14}, "hole_density_of_states_mass_mₑ": 3.3, "effective_density_of_valence_states_at_300_K_per_cm3": 1.5e+20, "valence_top_at": "zone-boundary point k = (0, 1, 0)", "distance_to_the_next_valence_band_eV": 0.33}, "structure": {"cell": {"a": 8.12, "b": 11.847, "c": 7.777, "beta": 101.13}, "sites": [["Cs", "4g", 0, 0.2455, 0], ["C", "4i", 0.1838, 0, 0.7113], ["C", "4i", 0.2672, 0, 0.3798], ["C", "8j", 0.2091, 0.1027, 0.6321], ["O", "8j", 0.1992, 0.1991, 0.6975], ["N", "8j", 0.25, 0.0968, 0.4656], ["H", "4i", 0.1527, 0, 0.8401], ["H", "8j", 0.2311, 0.3277, 0.5946], ["S", "4i", 0.3063, 0, 0.1738]], "relaxed_in": "r²SCAN", "starting_structure": "a measured one from the Crystallography Open Database"}, "ground_state": {"method": "r²SCAN", "program": "dft", "energy_above_hull_meV_per_atom": 74, "magnetic_order": "none"}, "notes_on_the_results": {"on_the_method": {"known_error": "We have no test on bands as narrow as its electrons' and holes', whose masses depend strongly on the functional, and whose real carriers often hop as small polarons."}}, "run_times": {"this_property": ["r²SCAN single point with band energies, 5 runs (26 atoms, 24 k-points): from 10 s (bands at 44 k-points) to 41 s (bands at 320 k-points) on 16 vCPUs (AMD EPYC), summing to 2.1 min.", "r²SCAN single point with band energies (26 atoms, 24 k-points, bands at 1 k-point): 11 s on 4 vCPUs (AMD EPYC).", "BoltzTraP2, band interpolation and Boltzmann transport (26 atoms, 6 bands, 432 irreducible k-points): 7 s on 4 vCPUs (AMD EPYC).", "Together these used 34 vCPU-minutes."]}}